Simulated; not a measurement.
{"formula": "MgCdO2", "space_group": "R3m", "property": "point defect", "of": {"defect": "Cd on Mg's site"}, "method": {"name": "r²SCAN supercell at one k-point, searched from several starting structures in PBEsol, corrected for its size, and set against HSE06's band edges", "program": "VASP 6.6.1, with our DFT code for the band edges and the permittivity, and pydefect 0.10.1 for the correction"}, "notes": ["Charges from +2 to −2 were calculated, in a supercell of 64 atoms whose images lie 9.6 Å apart. There, at one mean-value k-point, away from Γ, VASP relaxed 17 defect structures with PBEsol, and then, with r²SCAN, the best at each charge that the defect held. A relaxation stops, often at its first step in the second functional, once it is predicted to gain under 4 meV more in the first or 8 meV in the second, and that gain is counted. One that runs out of steps may have up to 50 meV left. The size correction (after Kumagai and Oba) uses a static permittivity of 7.1 to 8.0 by axis.", "An electron that might trap itself beside it wasn't sought. Only the nearest neighbours are listed, so longer bonds may be left out.", "The remaining notes are on the crystal's structure and ground state.", "The gap of an oxide of Zn, Cd, In or tetravalent Sn in r²SCAN is often half the real one."], "caution": "Some of these results are doubtful; see the notes after them.", "structure": {"cell": {"a": 3.37, "c": 17.02}, "sites": [["Mg", "3a", 0, 0, 0], ["Cd", "3a", 0, 0, 0.4965], ["O", "3a", 0, 0, 0.3676], ["O", "3a", 0, 0, 0.8858]], "relaxed_in": "r²SCAN", "starting_structure": "a calculated one from the Alexandria database"}, "values": {"stable_charges": null, "transition_levels": null, "formation_energy_with_fermi_level_at_valence_band_top_eV": null, "formation_energy_with_fermi_level_in_mid_gap_eV": null}, "ground_state": {"method": "r²SCAN", "program": "our DFT code", "energy_above_hull_meV_per_atom": 153, "magnetic_order": "none"}, "notes_on_the_results": {"notes": ["The band edges are HSE06's, by our DFT code, 2.2 eV apart. Aligned by the mean electrostatic potential, HSE06's valence-band top lies 0.71 eV below r²SCAN's, and its conduction-band bottom 0.26 eV above r²SCAN's, whose gap is 1.20 eV with the supercell's settings. Unless it is said below, a deep level stays put while those edges move, so its depth changes by that edge's shift.", "The defect's levels aren't settled, since the search for a trapped hole found only one that has at most a quarter of its orbital on any one atom, and whose depth this method can't give.", "What follows is what came out all the same, and none of it is settled. The states that are counted give no level in the gap.", "At a charge of 0, it has 4 O at 2.17 to 2.24 Å, where Mg had 4 O at 1.94 to 2.03 Å.", "Formation energy, not settled: −0.14 eV with the Fermi level in mid-gap (−0.14 eV at the valence-band top and −0.14 eV at the conduction-band bottom), under the conditions of growth that favour the defect most, with chemical potentials, counted from the elements at 0 K, of 0.00 eV for Cd and −3.43 eV for Mg, in equilibrium with solid CdO from the Materials Project and solid MgO from the Materials Project. Where the energy is below zero, the defect would form until it had moved the Fermi level. These energies put the crystal 153 meV per atom above its competing phases of other formulas, so it is taken as level with them, which narrows the chemical potentials' range or fixes them.", "These further numbers aren't settled. At a charge of +1 the search for a trapped hole found one that is bound by 0.10 eV, but only 23% of it lies on its leading atom. The distortion that traps the hole costs 0.33 eV, so that its light would peak at 1.75 eV.", "The remaining notes are on the crystal's structure and ground state.", "Another structure of this formula, one from OQMD in space group R-3m, lies 95 meV per atom below the crystal."], "on_the_method": {"known_error": "This sort of defect wasn't checked systematically, but donors' levels deeper than 0.1 eV were 0.4 eV from measured ones on average, and anion vacancies' 0.6 eV; formation energies were 0.5 eV off for Schottky and Frenkel pairs, nearly all in halides, and a like calculation of neutral oxygen vacancies was 0.8 eV off."}}, "run_times": {"this_property": ["Our DFT code, r²SCAN single point (4 atoms, 196 k-points): 5 s on 4 vCPUs (Intel Xeon).", "Our DFT code, HSE06 single point (4 atoms, 256 k-points): 11 s on 16 vCPUs (Intel Xeon).", "Our DFT code, r²SCAN single point with band energies (4 atoms, 432 k-points, bands at 4 k-points): 5 s on 4 vCPUs (Intel Xeon).", "Our DFT code, r²SCAN DFPT Γ-point phonons, permittivity and Born charges with their ground state (4 atoms, 500 k-points, further k-points of its own for the field's response): 18 s on 16 vCPUs (Intel Xeon).", "pydefect, finite-size charge corrections, 18 runs: 2 to 4 s each on 4 vCPUs, summing to 54 s.", "Its runs, timed or not, include those on the perfect crystal, and any on an element, but not those behind its hull of competing phases."]}}